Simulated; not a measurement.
{"formula": "BiPdS", "space_group": "P2_13", "property": "relaxed structure and formation energy", "method": {"name": "r²SCAN", "program": "dft", "known_error": "On compounds other than oxides and halides in our tests, it missed measured formation enthalpies by 0.06 eV per atom and volumes by 1.6% on average. Its competing phases and elements may have used any of our builds. Put on one zero, their energies agreed within 0.13 meV per atom in nine of ten, but about one magnetic run in fifty ended in another state."}, "notes": ["A learned potential took the relaxation's first steps, and DFT finished it. No distortion of lower symmetry was looked for, except any that an order of spins or orbitals brings, so the crystal may be unstable against one.", "The values with spin–orbit coupling rest on a further run, with no atom moved. All the others leave it out. In our tests on four compounds of Pb, formation energies lay 0.12 eV per atom below measured enthalpies on average without the coupling, and 0.03 below with it.", "The hull is built from a list of measured and predicted phases of these elements, in the same method. Most of those were relaxed by a learned potential and then loosely by DFT, which in a few left the potential's cell as it was.", "In our tests the cohesive energies of 22 transition metals missed by 0.4 eV per atom on average, and a compound carries its elements' errors in proportion.", "Without spin–orbit coupling, which lowers free atoms of Tl, Pb, Bi and Po, the cohesive energy is too high.", "Our list of phases has no other structure of this formula, so none was compared."], "structure": {"cell": {"a": 6.347}, "sites": [["Bi", "4a", 0.1234, 0.1234, 0.1234], ["Pd", "4a", 0.7679, 0.7679, 0.7679], ["S", "4a", 0.3631, 0.3631, 0.3631]], "relaxed_in": "r²SCAN", "before_relaxation": {"source": "a calculated one, made by putting other elements into a structure from the Materials Project or the Crystallography Open Database and relaxing it with the learned potential PET-OMat", "space_group": "P2_13", "cell": {"a": 6.375}, "sites": [["Bi", "4a", 0.121, 0.121, 0.121], ["Pd", "4a", 0.7727, 0.7727, 0.7727], ["S", "4a", 0.3633, 0.3633, 0.3633]]}}, "values": {"formation_energy_eV_per_atom": -0.395, "energy_above_hull_meV_per_atom": 0, "cohesive_energy_eV_per_atom": 3.51, "band_gap_eV": 0.0, "states_at_fermi_level_per_eV_per_atom": null, "unenhanced_sommerfeld_coefficient_mJ_per_K2_per_mol_of_atoms": null, "density_g_per_cm3": 9.03, "volume_Å3_per_atom": 21.3, "magnetic_order": "none", "formation_energy_with_spin_orbit_eV_per_atom": -0.349, "band_gap_with_spin_orbit_eV": 0.0, "states_at_fermi_level_with_spin_orbit_per_eV_per_atom": null, "dimensions_of_bonding": 3, "is_polar": false, "nearest_neighbours_Å": {"Pd–S": 2.56, "Bi–S": 2.64}, "neighbours": {"Bi": "1 S at 2.64 Å and 3 Pd at 2.74 Å [3 more S at 3.50 Å]", "Pd": "3 S at 2.56 Å and 3 Bi at 2.74 Å", "S": "3 Pd at 2.56 Å and 1 Bi at 2.64 Å"}, "shortest_distances_of_other_pairs_Å": {"Bi–Bi": 3.89}, "lowest_mixture_of_other_formulas": [{"formula": "Pd3Bi2S2", "space_group": "I2_13", "share_of_atoms": 0.667, "formation_energy_eV_per_atom": -0.39, "structure_is_from": "the Materials Project"}, {"formula": "Bi2S3", "space_group": "Pnma", "share_of_atoms": 0.238, "formation_energy_eV_per_atom": -0.427, "structure_is_from": "the Materials Project"}, {"formula": "PdBi", "space_group": "P6_3/mmc", "share_of_atoms": 0.095, "formation_energy_eV_per_atom": -0.298, "structure_is_from": "the Materials Project"}], "energy_above_that_mixture_meV_per_atom": -5}, "notes_on_the_results": {"notes": ["Through its 3 S, Pd shares corners with 6 Pd (Pd–S–Pd 116°). That count leaves out Bi.", "The formation energy is relative to rhombohedral Bi, fcc Pd (ferromagnetic in r²SCAN, unlike the real metal; the moments lower that metal by about 10 meV per Pd atom) and orthorhombic S₈.", "The relaxed crystal is itself among the listed phases, one built by analogy with a form of BiPdSe.", "No lower state came from starting with parallel spins.", "No value is given for the states at the Fermi level or the Sommerfeld coefficient, since the states vary too steeply with energy there for an average to describe them."]}, "run_times": {"relaxation_and_ground_state": ["r²SCAN single point, 5 runs (12 atoms): from 8 s (128 k-points, light settings) to 26 s (128 k-points, spin-polarised, light settings) on 4 vCPUs, summing to 88 s.", "r²SCAN relaxation (12 atoms, 128 k-points, 5 steps): 35 s on 4 vCPUs (Intel Xeon Platinum 8259CL).", "r²SCAN single point with band energies (12 atoms, 250 k-points, bands at 60 k-points): 36 s on 4 vCPUs (Intel Xeon Platinum 8488C).", "r²SCAN single point with density of states (12 atoms, 5×5×5 k-mesh, 10×10×10 k-mesh for the density of states): 20 s on 4 vCPUs (AMD EPYC 9R45).", "r²SCAN+SOC single point with density of states (12 atoms, 5×5×5 k-mesh, 10×10×10 k-mesh for the density of states): 70 s on 4 vCPUs (Intel Xeon 6975P-C).", "Together these used 17 vCPU-minutes."]}}